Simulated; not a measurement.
{"formula": "Ca4Ti3O10", "space_group": "Pbca", "property": "core-level shift in X-ray photoemission", "of": {"line": "O 1s", "reference": "IrO₂, in space group 136"}, "method": {"name": "r²SCAN without spin–orbit coupling, with a core electron taken out of one atom in a supercell of 272 atoms, and the valence electrons relaxed (ΔSCF). Our own script subtracts the reference crystal's result", "program": "VASP 6.6.1, with our DFT code and pydefect 0.10.1 for a charged supercell's images", "known_error": "In our tests on 16 lines of oxides with a gap, 11 shifts were 0.4 to 1.5 eV above the measured ones, by 1.1 on average, and the others, which were Ti's and those of the narrow-gap Bi₂O₂Se, were up to 0.8 below them."}, "notes": ["The hole leaves the supercell charged. The screening part includes a correction of +0.17 eV for its periodic images, with the electrons' permittivity of 5.0 to 5.1 that our DFT code gives in r²SCAN.", "Counted from the valence band's top, as the known error's measurements of such crystals are too, a shift tells as much of that top as of the atom's charge. Counted from the Fermi level, as most spectra are, the line would lie higher by up to that top's real distance from the conduction band. The top is r²SCAN's, whose error differs between kinds of state, so a small shift between two crystals with unlike tops may be the functional's.", "The sites of O are numbered as the structure lists them, and a value without a site is the mean over its atoms.", "A positive shift is a higher binding energy than the reference's. The initial-state part is from the level's depth in the ground state, and the screening part is positive where the hole is screened less well than in the reference. Satellites, vibrations and surfaces are left out.", "The level's depth is from the crystal's own cell, and the screening part from two runs of the supercell with the same settings, with the hole and without. There the hole's atom is a species of its own, and the others may have softer PAW files.", "The reference was calculated at its measured structure.", "The remaining notes are on the crystal's structure and ground state.", "The gap in r²SCAN is typically 20 to 30% too narrow, by our tests."], "structure": {"cell": {"a": 5.392, "b": 5.453, "c": 27.007}, "sites": [["Ca", "8c", 0.0056, 0.0391, 0.4304], ["Ca", "8c", 0.0073, 0.5408, 0.7949], ["Ti", "4a", 0, 0, 0], ["Ti", "8c", 0.0005, 0.0082, 0.8578], ["O", "8c", 0.0644, 0.5193, 0.2877], ["O", "8c", 0.0736, 0.5175, 0.5704], ["O", "8c", 0.2104, 0.7125, 0.1512], ["O", "8c", 0.2107, 0.7081, 0.8692], ["O", "8c", 0.2093, 0.7095, 0.9891]], "relaxed_in": "r²SCAN", "starting_structure": "a calculated one from the Materials Project"}, "values": {"binding_energy_from_the_valence_band_top_eV": 527.46, "binding_energy_shift_eV": -2.54, "initial_state_part_eV": -3.8, "screening_part_eV": 1.26, "binding_energy_from_the_valence_band_top_by_site_eV": {"O1": 527.31, "O2": 527.32, "O3": 527.64, "O4": 527.63, "O5": 527.43}, "binding_energy_shift_by_site_eV": {"O1": -2.69, "O2": -2.68, "O3": -2.36, "O4": -2.37, "O5": -2.57}, "initial_state_part_by_site_eV": {"O1": -3.95, "O2": -3.9, "O3": -3.66, "O4": -3.66, "O5": -3.81}, "screening_part_by_site_eV": {"O1": 1.26, "O2": 1.22, "O3": 1.3, "O4": 1.29, "O5": 1.24}, "counted_from": "the valence band's top", "reference_counted_from": "the Fermi level"}, "ground_state": {"method": "r²SCAN", "program": "our DFT code", "energy_above_hull_meV_per_atom": 7, "magnetic_order": "none"}, "run_times": {"this_property": ["Our DFT code, r²SCAN DFPT permittivity and Born charges with their ground state (68 atoms, 30 k-points, further k-points of its own for the field's response): 2.5 min on 16 vCPUs (AMD EPYC).", "pydefect, image-charge correction: 1 s on 4 vCPUs (Intel Xeon).", "Its runs, timed or not, include those on its reference."]}}